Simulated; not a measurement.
{"formula": "Y2ZrGa9", "space_group": "P4/mmm", "property": "plasma frequency and Fermi velocity", "method": {"name": "r²SCAN", "program": "The DFT code and BoltzTraP2 26.3.1", "known_error": "In our tests on 28 metals, its plasma frequencies missed the measured ones by 13% in the median and were mostly too high, most of all in the magnets Fe and FeSn, at 1.7 and 2.6 times the measured."}, "notes": ["BoltzTraP2 interpolated the bands from 4140 irreducible k-points. The sums over the Fermi surface are at 300 K, without spin–orbit coupling. The plasma frequency is Drude's, unscreened. All electrons are taken to have one mean free path λ, which isn't calculated. Correlations that make electrons heavier are left out."], "structure": {"cell": {"a": 4.194, "c": 12.553}, "sites": [["Y", "2g", 0, 0, 0.3279], ["Zr", "1a", 0, 0, 0], ["Ga", "1c", 0.5, 0.5, 0], ["Ga", "2e", 0, 0.5, 0.5], ["Ga", "2h", 0.5, 0.5, 0.332], ["Ga", "4i", 0, 0.5, 0.1598]], "relaxed_in": "r²SCAN", "starting_structure": "a calculated one from the Alexandria database"}, "values": {"plasma_frequency_eV": 5.49, "rms_fermi_velocity_1e5_m_per_s": 8.07, "resistivity_times_mean_free_path_1e-16_ohm_m2": 14.5, "lowest_plasma_frequency_eV": 5.32, "highest_plasma_frequency_eV": 5.56, "resistivity_times_mean_free_path_along_best_axis_1e-16_ohm_m2": 14.1, "resistivity_times_mean_free_path_along_worst_axis_1e-16_ohm_m2": 15.4}, "ground_state": {"method": "r²SCAN", "program": "dft", "energy_above_hull_meV_per_atom": 45, "magnetic_order": "none"}, "notes_on_the_results": {"notes": ["The plasma frequency is 5.56 eV in the ab plane and 5.32 along c, with a root mean square of 5.49. On their own k-mesh, these sums have 0.33 states per eV and atom at the Fermi level.", "The resistivity times λ is 14.1 × 10⁻¹⁶ Ω m² in the ab plane and 15.4 along c, with a harmonic mean of 14.5."]}, "run_times": {"this_property": ["r²SCAN single point with band energies (12 atoms, 196 k-points, bands at 45 k-points): 14 s on 4 vCPUs (AMD EPYC).", "r²SCAN single point with band energies, 11 runs (12 atoms, 196 k-points): from 11 s (bands at 105 k-points) to 63 s (bands at 2,070 k-points) on 16 vCPUs (AMD EPYC), summing to 5.0 min.", "BoltzTraP2, band interpolation and Boltzmann transport, 5 runs (12 atoms, 6 bands): from 7 s (234 irreducible k-points) to 25 s (1,496 irreducible k-points) on 4 vCPUs (AMD EPYC), summing to 60 s.", "BoltzTraP2, band interpolation and Boltzmann transport (12 atoms, 6 bands, 4,140 irreducible k-points): 2.1 min on 32 vCPUs (AMD EPYC).", "Together these used 2.5 vCPU-hours."]}}